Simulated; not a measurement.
{"case": "Sb in place of As at the interface of Pd(001) on GaAs(001)", "method": "The results below are calculated by density functional theory, and not measured. Each follows the name of its functional. The learned potential PET-MAD relaxed 64 starting structures. From its lowest, r²SCAN in our DFT code (PAW, 500 eV, Gaussian smearing of 0.1 eV) relaxed 5 to 0.02 eV/Å on a shifted 3×3 k-mesh, and gave the listed sites' values on 5×5. The slab has a dipole correction. Its two ends are held, at the distance that PET-MAD's relaxation or else the clean cell gave, unless r²SCAN's stress across it was over 0.3 GPa and so reset that. HSE06, also in our DFT code, ran on the whole cell at r²SCAN's structures. Its value is its difference from r²SCAN on 2×2, added to r²SCAN's. Taking that on 2×2 with another shift instead moves the energies and shifts that are given by up to 0.02 eV. For 3 of HSE06's sites our DFT code warned that a state with a gap or unpaired electrons might lie lower, which wasn't pursued. Band edges are the bulk crystal's in the same functional, placed in the cell by the potential at its atoms. For the lower density, only each region's lowest site, and any undistorted rival of a distorted one, were relaxed again by r²SCAN in a wider cell, with spin where they had it and values on 3×3. The meshes leave a change of under about 0.03 eV between the densities unresolved. A site has spin only where a moment is given. Nothing has spin–orbit coupling.", "check_against_measurements": "Too few measurements were found to check this method on compounds: r²SCAN missed 5 measured shifts of the barrier, all but one by hydrogen at an unknown density, by 0.06 eV (root mean square), against 0.14 eV for guessing no change. At contacts on Si and Ge the same method failed its checks of both segregation energies and shifts. No measurement tested a segregation or partition energy at a contact on a compound, which site is lowest, the barriers themselves, or any value in HSE06 or at the lower density.", "numerical_checks": "In 24 cases at contacts, r²SCAN single points in VASP came within 0.08 eV of our DFT code's for one segregation energy each and any shift, and a finer k-mesh moved those by up to 0.04 eV. A longer search found no lower site for that energy but for a form of Se in Si that only a dense sheet can take. A slab thinner by a fifth moved four dopants' energies at one contact by up to 0.07 eV from the semiconductor's interior and 0.13 eV from the metal's.", "limits": "This is one ordered interface at 0 K, with one dopant atom in each cell. It has no steps, dislocations, vacancies, clusters or second phases, which can dominate a real sample, and nothing tests whether so much of the dopant would dissolve.", "interface": "Calculated figures here are r²SCAN's, unless another method is named. Pd (fcc, space group Fm-3m, with a = 3.91 Å before straining) is laid with its (001) face on GaAs(001), and its [1 0 0] direction along the semiconductor's [1 1 0]. The semiconductor has r²SCAN's own lattice, and the contact is strained to fit it, by +2.5% both along that direction and across it. This orientation was picked because it fits a small cell, and needn't be the one in which a real film grows. The GaAs ends in a plane of 4 Ga. The next plane has 8 Pd, and the one over it 8 Pd. The bonds from the semiconductor to the contact, up to 1.2 times the sum of the covalent radii, are 16 Ga–Pd of 2.49 to 2.51 Å and 2 As–Pd of 2.73 Å. The slab has 30 Å of the semiconductor under 15 Å of the contact. The contact's far face is held on the strained crystal's sites, and is bare. The clean slab is calculated without spin, though r²SCAN would give the contact moments of up to 0.5 μB an atom, which the real metal lacks. Hydrogen closes 6 of the 8 bonds of the semiconductor's far face, and lone pairs fill the rest. The learned potential PET-MAD searched over where each crystal ends and how the two lie, with single atoms of Pd added or removed, and r²SCAN relaxed 3 of its lowest structures. The lowest that stayed abrupt was taken, with chemical potentials in the middle of their range. Short anneals with that potential then found no lower arrangement of the same atoms. The search may have missed a lower structure, and kept only abrupt ones, so any mixing or further reaction of the two crystals is left out. The structure wasn't compared with a measured one.", "definitions": "The segregation energy is that of the cell with Sb on the lowest site found at the interface, less that with it on the lowest found in one side's interior, both in place of As. It is negative where the dopant prefers the interface, which reaches from about 5.2 Å under the boundary to 3.6 Å over it. The boundary is the height at which GaAs, below, meets Pd. The energies in sites count from that lowest site at the interface. Every cell is neutral and has one dopant, so in an interior too the dopants form a sheet. Its carriers can pass to the other side, 1 to 2 nm away, so that reference isn't a bulk crystal's at a set Fermi level. The shift is the doped cell's barrier for electrons less the clean cell's, from the electrostatic potential at the deep atoms of each side, so that it includes any band bending in the first 1 to 2 nm. The barrier for holes changes by as much the other way. A barrier lies between the Fermi level and a band edge of bulk GaAs, and is negative where the Fermi level is in that band. It wasn't tried in place of Ga or Pd or as an interstitial, where it may lie lower.", "warnings": ["HSE06 had a coarse k-mesh here, on which other contacts' shifts were up to about 0.1 eV off."], "dopant_density_in_1e14_per_cm2": 1.56, "segregation_energy_eV": {"from the interior of GaAs": {"r2SCAN": -0.25, "HSE06": -0.24}}, "electron_barrier_shift_eV": {"r2SCAN": 0.03, "HSE06": 0.02}, "lowest_site_at_the_interface": {"relaxed_in": "r2SCAN", "place": "the second atomic layer of GaAs", "sort": "in place of As", "height_over_the_boundary_A": -2.1, "neighbours": "4 Ga at 2.61 to 2.66 Å and 1 Pd at 2.72 Å", "replaces_atom": 81}, "barriers_eV": {"r2SCAN": {"clean": {"for electrons": 0.55, "for holes": 0.41}, "doped": {"for electrons": 0.58, "for holes": 0.38}}, "HSE06": {"clean": {"for electrons": 0.79, "for holes": 0.56}, "doped": {"for electrons": 0.81, "for holes": 0.54}}}, "at_a_lower_density_in_r2SCAN": {"dopant_density_in_1e14_per_cm2": 0.78, "segregation_energy_eV": {"from the interior of GaAs": -0.18}, "electron_barrier_shift_eV": 0.01, "neighbours_at_the_interface": "4 Ga at 2.62 to 2.65 Å and 1 Pd at 2.75 Å"}, "sites": [{"relaxed_in": "r2SCAN", "place": "the interior of GaAs", "sort": "in place of As", "height_over_the_boundary_A": -16.4, "neighbours": "4 Ga at 2.58 Å", "replaces_atom": 38, "counts_as_the_interface": false, "energy_eV": {"r2SCAN": 0.25, "HSE06": 0.24}}, {"relaxed_in": "r2SCAN", "place": "the eighth atomic layer of GaAs", "sort": "in place of As", "height_over_the_boundary_A": -10.7, "neighbours": "4 Ga at 2.58 Å", "replaces_atom": 42, "counts_as_the_interface": false, "energy_eV": {"r2SCAN": 0.25}}, {"relaxed_in": "r2SCAN", "place": "the fourth atomic layer of GaAs", "sort": "in place of As", "height_over_the_boundary_A": -5.0, "neighbours": "4 Ga at 2.58 to 2.60 Å", "replaces_atom": 79, "counts_as_the_interface": true, "energy_eV": {"r2SCAN": 0.22, "HSE06": 0.22}, "electron_barrier_shift_eV": {"r2SCAN": -0.01, "HSE06": -0.01}}, {"relaxed_in": "r2SCAN", "place": "the second atomic layer of GaAs", "sort": "in place of As", "height_over_the_boundary_A": -2.1, "neighbours": "4 Ga at 2.61 to 2.66 Å and 1 Pd at 2.72 Å", "replaces_atom": 81, "counts_as_the_interface": true, "energy_eV": {"r2SCAN": 0.0, "HSE06": 0.0}, "electron_barrier_shift_eV": {"r2SCAN": 0.03, "HSE06": 0.02}}], "change_in_an_electrons_potential_energy": {"about": "In r²SCAN, with the dopant on that lowest site: the median over the other atoms in slices of 4 Å, against the deep atoms of GaAs.", "height_over_the_boundary_A": [-30, -26, -22, -18, -14, -10, -6, -2, 2, 6, 9, 14], "eV": [0.0, 0.0, 0.0, 0.0, 0.0, 0.0, -0.01, 0.0, -0.03, -0.02, -0.03, -0.03]}, "structures": {"about": "Cartesian positions in Å, both relaxed in r²SCAN. The doped one has the lowest site at the interface, and began from PET-MAD's relaxed structure. Atoms count from 1.", "cell": [[8.0141, 0.0, 0.0], [0.0, 8.0141, 0.0], [0.0, 0.0, 60.3954]], "boundary_z": 38.11, "held_atoms": [1, 2, 8, 9, 15, 16, 22, 23, 29, 30, 31, 32, 33, 34, 123, 124, 129, 130, 135, 136, 141, 142, 147, 148, 153, 154, 159, 160, 165, 166], "clean": ["As 1.993 0.056 7.398", "Ga 4.170 4.029 9.005", "As 3.997 6.028 10.418", "Ga 6.000 1.987 11.835", "As 6.000 4.011 13.237", "Ga 8.012 0.005 14.670", "As 8.003 2.008 16.088", "As 1.992 3.876 7.787", "Ga 3.823 0.022 9.005", "As 3.997 2.021 10.418", "Ga 6.000 6.035 11.837", "As 6.000 0.005 13.268", "Ga 7.995 4.012 14.670", "As 8.003 6.015 16.088", "As 6.001 7.883 7.787", "Ga 7.829 4.029 9.005", "As 8.004 6.028 10.418", "Ga 1.993 2.028 11.837", "As 1.993 4.012 13.269", "Ga 3.988 0.005 14.670", "As 3.997 2.009 16.088", "As 6.000 4.062 7.398", "Ga 0.164 0.022 9.005", "As 8.004 2.021 10.418", "Ga 1.993 5.994 11.836", "As 1.993 0.004 13.238", "Ga 4.006 4.012 14.670", "As 3.997 6.016 16.088", "H 1.991 6.561 7.277", "H 1.995 4.652 6.500", "H 1.991 2.508 7.155", "H 6.002 6.514 7.157", "H 6.001 0.644 6.500", "H 6.000 2.554 7.277", "Ga 1.993 6.013 17.504", "As 1.993 0.005 18.920", "Ga 3.997 4.012 20.340", "As 3.995 6.015 21.758", "Ga 6.001 2.008 23.172", "As 6.001 4.011 24.589", "Ga 8.000 0.004 26.012", "As 7.997 2.008 27.430", "Ga 1.994 6.014 28.832", "As 1.994 0.004 30.244", "Ga 3.975 4.011 31.685", "Ga 1.993 2.011 17.505", "As 1.993 4.012 18.924", "Ga 3.995 0.005 20.340", "As 3.995 2.008 21.758", "Ga 6.001 6.015 23.173", "As 6.001 0.004 24.589", "Ga 7.999 4.011 26.012", "As 7.997 6.015 27.430", "Ga 1.994 2.008 28.832", "As 1.994 4.011 30.244", "Ga 3.975 0.004 31.685", "Ga 6.000 6.018 17.506", "As 6.000 0.005 18.926", "Ga 8.004 4.012 20.340", "As 8.006 6.015 21.758", "Ga 1.994 2.008 23.179", "As 1.994 4.011 24.599", "Ga 4.002 0.004 26.012", "As 4.005 2.008 27.430", "Ga 6.001 6.015 28.863", "As 6.001 0.004 30.288", "Ga 0.013 4.011 31.685", "Ga 6.000 2.006 17.506", "As 6.000 4.012 18.922", "Ga 8.006 0.005 20.340", "As 8.006 2.008 21.758", "Ga 1.994 6.015 23.179", "As 1.994 0.004 24.598", "Ga 4.002 4.011 26.012", "As 4.005 6.015 27.430", "Ga 6.001 2.008 28.863", "As 6.001 4.011 30.288", "Ga 0.013 0.004 31.685", "As 3.958 6.014 33.103", "Ga 6.001 2.007 34.446", "As 6.001 4.011 35.834", "Ga 7.901 0.003 37.393", "Pd 1.994 4.010 38.749", "Pd 0.041 4.011 40.828", "Pd 6.001 4.011 42.706", "Pd 7.985 2.007 38.900", "Pd 6.001 2.007 40.862", "Pd 3.982 2.007 42.709", "As 3.958 2.007 33.103", "Ga 6.001 6.014 34.446", "As 6.001 0.004 35.834", "Ga 7.901 4.011 37.393", "Pd 1.994 0.004 38.749", "Pd 0.041 0.004 40.828", "Pd 6.001 0.004 42.706", "Pd 7.985 6.014 38.901", "Pd 6.001 6.014 40.862", "Pd 3.982 6.014 42.709", "As 0.030 6.014 33.103", "Ga 1.994 2.007 34.602", "As 1.994 4.011 36.028", "Ga 4.101 0.003 37.393", "Pd 6.001 4.011 38.994", "Pd 3.948 4.011 40.828", "Pd 1.994 4.011 42.726", "Pd 4.018 2.007 38.900", "Pd 1.994 2.007 40.792", "Pd 0.006 2.007 42.709", "As 0.030 2.007 33.103", "Ga 1.994 6.014 34.602", "As 1.994 0.004 36.028", "Ga 4.101 4.011 37.393", "Pd 6.001 0.004 38.994", "Pd 3.948 0.004 40.828", "Pd 1.994 0.004 42.726", "Pd 4.018 6.014 38.901", "Pd 1.994 6.014 40.792", "Pd 0.006 6.014 42.709", "Pd 8.005 4.010 44.576", "Pd 6.001 4.010 46.434", "Pd 4.000 4.010 48.311", "Pd 1.995 4.010 50.174", "Pd 8.005 4.010 52.024", "Pd 6.000 4.010 53.895", "Pd 6.001 2.007 44.566", "Pd 4.003 2.007 46.442", "Pd 1.994 2.007 48.308", "Pd 8.005 2.006 50.171", "Pd 6.001 2.006 52.024", "Pd 3.997 2.006 53.895", "Pd 8.005 0.003 44.576", "Pd 6.001 0.003 46.434", "Pd 4.000 0.003 48.311", "Pd 1.995 0.003 50.174", "Pd 8.005 0.003 52.024", "Pd 6.000 0.003 53.895", "Pd 6.001 6.014 44.566", "Pd 4.003 6.014 46.442", "Pd 1.994 6.014 48.308", "Pd 8.005 6.014 50.171", "Pd 6.001 6.013 52.024", "Pd 3.997 6.013 53.895", "Pd 3.998 4.010 44.576", "Pd 1.994 4.010 46.443", "Pd 8.003 4.010 48.311", "Pd 6.002 4.010 50.176", "Pd 3.998 4.010 52.024", "Pd 1.993 4.010 53.895", "Pd 1.994 2.007 44.590", "Pd 8.000 2.007 46.442", "Pd 6.002 2.007 48.309", "Pd 3.998 2.006 50.171", "Pd 1.994 2.006 52.024", "Pd 8.004 2.006 53.895", "Pd 3.998 0.003 44.576", "Pd 1.994 0.003 46.443", "Pd 8.003 0.003 48.311", "Pd 6.002 0.003 50.176", "Pd 3.998 0.003 52.024", "Pd 1.993 0.003 53.895", "Pd 1.994 6.014 44.590", "Pd 8.000 6.014 46.442", "Pd 6.002 6.014 48.309", "Pd 3.998 6.014 50.171", "Pd 1.994 6.013 52.024", "Pd 8.004 6.013 53.895"], "doped": ["As 1.993 0.056 7.248", "Ga 4.170 4.029 8.854", "As 3.997 6.028 10.268", "Ga 6.000 1.987 11.687", "As 6.000 4.011 13.090", "Ga 8.013 0.005 14.523", "As 8.004 2.009 15.942", "As 1.992 3.876 7.636", "Ga 3.823 0.022 8.855", "As 3.997 2.021 10.268", "Ga 6.000 6.035 11.688", "As 6.000 0.005 13.121", "Ga 7.995 4.012 14.523", "As 8.004 6.016 15.942", "As 6.001 7.883 7.637", "Ga 7.829 4.029 8.855", "As 8.004 6.028 10.269", "Ga 1.993 2.028 11.688", "As 1.993 4.012 13.121", "Ga 3.988 0.005 14.523", "As 3.997 2.009 15.942", "As 6.000 4.062 7.247", "Ga 0.164 0.022 8.855", "As 8.004 2.021 10.269", "Ga 1.993 5.994 11.687", "As 1.993 0.004 13.090", "Ga 4.006 4.012 14.523", "As 3.997 6.016 15.942", "H 1.991 6.561 7.127", "H 1.995 4.652 6.350", "H 1.991 2.508 7.004", "H 6.002 6.514 7.006", "H 6.001 0.644 6.349", "H 6.000 2.554 7.127", "Ga 1.993 6.013 17.360", "As 1.994 0.005 18.777", "Ga 3.999 4.012 20.198", "As 3.998 6.016 21.616", "Ga 6.001 2.006 23.036", "As 6.001 4.011 24.452", "Ga 8.008 0.004 25.875", "As 8.009 2.012 27.290", "Ga 1.994 6.006 28.719", "As 1.994 0.004 30.123", "Ga 4.019 4.011 31.564", "Ga 1.993 2.011 17.361", "As 1.994 4.012 18.782", "Ga 3.997 0.005 20.196", "As 3.998 2.007 21.616", "Ga 6.001 6.017 23.036", "As 6.001 0.004 24.459", "Ga 8.006 4.011 25.868", "As 8.009 6.011 27.290", "Ga 1.994 2.016 28.718", "As 1.994 4.011 30.159", "Ga 4.004 0.004 31.530", "Ga 6.001 6.018 17.360", "As 6.001 0.005 18.779", "Ga 8.002 4.012 20.198", "As 8.003 6.016 21.616", "Ga 1.994 2.007 23.032", "As 1.994 4.011 24.448", "Ga 3.993 0.004 25.875", "As 3.992 2.012 27.290", "Ga 6.001 6.012 28.699", "As 6.001 0.004 30.107", "Ga -0.031 4.011 31.564", "Ga 6.001 2.006 17.359", "As 6.001 4.012 18.776", "Ga 8.005 0.005 20.196", "As 8.003 2.007 21.616", "Ga 1.994 6.015 23.032", "As 1.994 0.004 24.451", "Ga 3.995 4.011 25.868", "As 3.992 6.011 27.290", "Ga 6.001 2.010 28.699", "As 6.001 4.011 30.120", "Ga -0.017 0.004 31.530", "As 4.020 6.032 32.967", "Ga 6.001 1.908 34.431", "Sb 6.001 4.011 35.980", "Ga 8.100 0.003 37.341", "Pd 1.994 4.011 39.112", "Pd -0.094 4.011 40.823", "Pd 6.001 4.011 42.728", "Pd 8.029 1.998 38.883", "Pd 6.001 2.000 40.775", "Pd 4.016 2.005 42.706", "As 4.020 1.990 32.967", "Ga 6.001 6.113 34.430", "As 6.001 0.003 35.948", "Ga 8.242 4.011 37.412", "Pd 1.994 0.004 38.956", "Pd -0.059 0.004 40.818", "Pd 6.001 0.004 42.722", "Pd 8.029 6.024 38.883", "Pd 6.001 6.021 40.775", "Pd 4.016 6.016 42.706", "As -0.033 6.032 32.967", "Ga 1.994 1.995 34.348", "As 1.994 4.011 35.711", "Ga 3.902 0.003 37.341", "Pd 6.001 4.011 38.702", "Pd 4.082 4.011 40.823", "Pd 1.994 4.011 42.679", "Pd 3.973 1.998 38.883", "Pd 1.994 1.973 40.862", "Pd -0.028 2.005 42.706", "As -0.033 1.990 32.968", "Ga 1.994 6.026 34.348", "As 1.994 0.004 35.768", "Ga 3.760 4.011 37.412", "Pd 6.001 0.004 38.734", "Pd 4.046 0.004 40.818", "Pd 1.994 0.004 42.715", "Pd 3.973 6.024 38.883", "Pd 1.994 6.048 40.862", "Pd -0.028 6.016 42.706", "Pd 8.006 4.010 44.569", "Pd 6.001 4.010 46.441", "Pd 3.995 4.010 48.311", "Pd 1.994 4.010 50.177", "Pd 8.005 4.010 52.024", "Pd 6.000 4.010 53.895", "Pd 6.001 2.005 44.590", "Pd 3.991 2.009 46.441", "Pd 1.994 2.007 48.309", "Pd 8.005 2.007 50.172", "Pd 6.001 2.006 52.024", "Pd 3.997 2.006 53.895", "Pd 8.003 0.003 44.578", "Pd 6.001 0.003 46.445", "Pd 3.995 0.003 48.311", "Pd 1.994 0.003 50.176", "Pd 8.005 0.003 52.024", "Pd 6.000 0.003 53.895", "Pd 6.001 6.016 44.590", "Pd 3.991 6.012 46.441", "Pd 1.994 6.013 48.309", "Pd 8.005 6.013 50.172", "Pd 6.001 6.013 52.024", "Pd 3.997 6.013 53.895", "Pd 3.996 4.010 44.569", "Pd 1.994 4.010 46.432", "Pd 8.007 4.010 48.311", "Pd 6.001 4.010 50.172", "Pd 3.998 4.010 52.024", "Pd 1.993 4.010 53.895", "Pd 1.994 2.011 44.560", "Pd 8.011 2.009 46.441", "Pd 6.001 2.008 48.308", "Pd 3.998 2.007 50.172", "Pd 1.994 2.006 52.024", "Pd 8.004 2.006 53.895", "Pd 3.999 0.003 44.578", "Pd 1.994 0.003 46.434", "Pd 8.007 0.003 48.311", "Pd 6.001 0.003 50.174", "Pd 3.998 0.003 52.024", "Pd 1.993 0.003 53.895", "Pd 1.994 6.010 44.560", "Pd 8.011 6.012 46.441", "Pd 6.001 6.013 48.308", "Pd 3.998 6.013 50.172", "Pd 1.994 6.013 52.024", "Pd 8.004 6.013 53.895"]}, "run_times": ["r²SCAN relaxation in our DFT code, 8 runs (166 atoms): 417 to 906 s each on 16 vCPUs (AMD EPYC).", "search of the dopant's sites with the learned potential PET-MAD (166 atoms): 354 s on 16 vCPUs (AMD EPYC).", "r²SCAN single point in our DFT code, 8 runs (166 atoms): 336 to 861 s each on 32 vCPUs (AMD EPYC).", "HSE06 single point in our DFT code, 8 runs (166 atoms): 498 to 614 s each on 32 vCPUs (AMD EPYC).", "r²SCAN single point in our DFT code, 8 runs (166 atoms): 158 to 212 s each on 16 vCPUs (AMD EPYC).", "r²SCAN relaxation in our DFT code, 3 runs (332 atoms): 953 to 1,431 s each on 32 vCPUs (AMD EPYC).", "run in our DFT code that needed a larger machine, 3 runs (332 atoms): 347 to 1,280 s each on 32 vCPUs (AMD EPYC).", "run in our DFT code that needed a larger machine (332 atoms): 248 s on 60 vCPUs (AMD EPYC).", "r²SCAN single point in our DFT code, 3 runs (332 atoms): 554 to 1,088 s each on 60 vCPUs (AMD EPYC, Intel Xeon).", "r²SCAN band edges of a bulk crystal in our DFT code, 2 runs (2 atoms): 5 to 7 s each on 16 vCPUs (AMD EPYC).", "HSE06 band edges of a bulk crystal in our DFT code (2 atoms): 8 s on 16 vCPUs (AMD EPYC)."]}